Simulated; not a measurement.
{"series": "N on the O site of amorphous Al₂O₃ in a stack of Al₂O₃ on Al₀.₂₅Ga₀.₇₅N(0001), by its depth at interface 1, the Ga face, (0001), of Al₀.₂₅Ga₀.₇₅N under Al₂O₃", "what_changes": "its depth, and with it the local bonds and strain, and the potential of any built-in field, which in a glass is an accident of this small cell", "about": "These values are gathered from the members' own records, and the series may have further members that aren't given here. A pair of members is compared in the methods that have both. The methods disagree on it if two put it in opposite orders, each by more than any stated margin, and it's otherwise too close to tell if one is within that margin. Signs are counted likewise. A percentage is null where the mean size is within the margin. Agreement between methods doesn't show that they're right.", "quantities": [{"quantity": "the level +5/+4, in eV over the valence edge of Al₀.₂₅Ga₀.₇₅N", "methods_and_checks": ["Plane-wave PAW DFT, with waves that fade out about a cutoff of 510 eV and end at 561, the one k-point (¼, ¼, ¼) and 0.01 eV of Gaussian smearing. The meta-GGA r²SCAN and the screened hybrid HSE06 each relaxed all the atoms, at a fixed lattice. Each cell is a periodic stack of 200 to 350 atoms or so, and a charge's images are corrected for in a model of layered dielectrics. Each charge has the lowest form that a search found near that site with the charge kept at the defect. Where a level lies outside the stack's gap, one of its charges is only metastable, and may lie several eV over a form that gives its carrier to the bands. A layer's band edges are calculated apart, in the same functional on a k-mesh, and lined up by the potential at its inner atoms. They are the bulk material's, and lack a thin layer's confinement, though a monolayer's are those of the lone sheet. A crystal's have r²SCAN's shift from spin–orbit coupling, which nothing else has, and a glass's lie in the tails of its bands. Against 10 measured levels of dangling bonds at Si and SiC under SiO₂, HSE06 was 0.58 eV off on average (28% of the gap). That failed our check, as it did no better between like cases than predicting no change. On Si its +1/0 levels were on average 0.31 eV too low (28%), and its 0/−1 levels 0.13 eV too high (12%). On SiC those of a C adatom over a second-layer C, which may not be the measured centre, were 2.01 eV too high (62%). On the hollow site, which was tried afterwards, its +1/0 level was 0.43 eV too low (13%), and its 0/−1 level 0.92 eV too high (28%). Against 46 measured levels of main-group defects in bulk crystals, placed in the middle of such stacks' channels, HSE06 gave a value for 43, and was 0.13 eV off on average (7% of the gap). That missed our marks, but beat predicting no change between like cases. Against 24 measured levels of transition metals placed likewise, HSE06 was 0.18 eV off on average (13% of the gap). That passed our check. Against 9 measured levels in insulators, which are less surely assigned, HSE06 gave a value for 7, and was 0.54 eV off on average (8% of the insulator's calculated gap), mostly too low. That missed our marks, but beat predicting no change between like cases. Against 36 measured valence offsets at insulators, HSE06 was 0.73 eV off on average (36% of their size), mostly too low. That missed our marks, but beat predicting no change between like cases. HSE06's isotropic hyperfine couplings were a median of 22% from 9 measured ones. That missed our marks, but beat predicting no change between like cases. On Al₂O₃ on Al₀.₂₅Ga₀.₇₅N(0001): The disorder of so small a cell leaves a built-in field of about 0.6 V/nm in the film, in HSE06, which shifts its levels with depth. The Al₂O₃ has partly ordered, following the crystal, with its O in five planes, so it is no true glass, though its band edges are taken as the glass's."], "members": [{"member": "0.7 Å into the amorphous Al₂O₃ from interface 1, the Ga face, (0001), of Al₀.₂₅Ga₀.₇₅N under Al₂O₃ (at O161, which was bonded to two Al and one Ga)", "note": "In HSE06 the search found a lower electronic state for charge +3, whose energy is given without a relaxation of its own. In r²SCAN the search found a lower electronic state for charge +3, whose energy is given without a relaxation of its own. In HSE06 these atoms have left their sites in the clean stack, by up to 1.6 Å: in charge +5 and +4, O185. The energies and levels of such a charge include that rearrangement. In HSE06's charge +5 and +4 the stack has rebonded well beyond the defect, and an atom over 5 Å away has moved by over 1 Å. Its energy and levels include that rearrangement. A cell of twice the area moves HSE06's energy of charge +5 by -0.34 eV and +4 by -0.37 eV, so the values aren't converged to better than that. In a cell of twice the area, charge +5 and +4 relaxed to other bonds, which is part of its change there. In HSE06's charge +5 and +4 three anions have bonded to each other as N–N–O, with the added N between the nitride's own N132 and O232. So those energies and levels include oxidising an N of the nitride, and neither is nitrite.", "HSE06": -0.43, "HISS": -0.2, "TASK": -0.86, "r²SCAN": -0.87}, {"member": "1.0 Å into the amorphous Al₂O₃ from interface 1, the Ga face, (0001), of Al₀.₂₅Ga₀.₇₅N under Al₂O₃ (at O164, which was bonded to two Al and one Ga)", "note": "In HSE06 these atoms have left their sites in the clean stack, by up to 2.9 Å: in charge +5, +4, +3 and +2, O234. The energies and levels of such a charge include that rearrangement. A cell of twice the area moves HSE06's energy of charge +5 by +0.63 eV, +4 by +0.60 eV, +3 by +0.27 eV and +2 by +0.22 eV, so the values aren't converged to better than that.", "HSE06": -0.23, "HISS": 0.06, "TASK": -0.82}, {"member": "2.8 Å into the amorphous Al₂O₃ from interface 1, the Ga face, (0001), of Al₀.₂₅Ga₀.₇₅N under Al₂O₃ (at O234, which was bonded to four Al)", "note": "In HSE06 these atoms have left their sites in the clean stack, by up to 1.9 Å: in charge +5, +4 and +1, N286. The energies and levels of such a charge include that rearrangement. A cell of twice the area moves HSE06's energy of charge +5 by +0.24 eV, so the values aren't converged to better than that.", "HSE06": -0.33, "HISS": 0.1, "TASK": -1.11}, {"member": "4.7 Å into the amorphous Al₂O₃ from interface 1, the Ga face, (0001), of Al₀.₂₅Ga₀.₇₅N under Al₂O₃ (at O207, which was bonded to three Al)", "note": "In HSE06 these atoms have left their sites in the clean stack, by up to 3.3 Å: in charge +5 and +4, Al178 and O217; in charge +3 and +2, O217; in charge +1, O217 and Al218. The energies and levels of such a charge include that rearrangement.", "HISS": -0.07}]}, {"quantity": "the level +4/+3, in eV over the valence edge of Al₀.₂₅Ga₀.₇₅N", "methods_and_checks": ["Plane-wave PAW DFT, with waves that fade out about a cutoff of 510 eV and end at 561, the one k-point (¼, ¼, ¼) and 0.01 eV of Gaussian smearing. The meta-GGA r²SCAN and the screened hybrid HSE06 each relaxed all the atoms, at a fixed lattice. Each cell is a periodic stack of 200 to 350 atoms or so, and a charge's images are corrected for in a model of layered dielectrics. Each charge has the lowest form that a search found near that site with the charge kept at the defect. Where a level lies outside the stack's gap, one of its charges is only metastable, and may lie several eV over a form that gives its carrier to the bands. A layer's band edges are calculated apart, in the same functional on a k-mesh, and lined up by the potential at its inner atoms. They are the bulk material's, and lack a thin layer's confinement, though a monolayer's are those of the lone sheet. A crystal's have r²SCAN's shift from spin–orbit coupling, which nothing else has, and a glass's lie in the tails of its bands. Against 10 measured levels of dangling bonds at Si and SiC under SiO₂, HSE06 was 0.58 eV off on average (28% of the gap). That failed our check, as it did no better between like cases than predicting no change. On Si its +1/0 levels were on average 0.31 eV too low (28%), and its 0/−1 levels 0.13 eV too high (12%). On SiC those of a C adatom over a second-layer C, which may not be the measured centre, were 2.01 eV too high (62%). On the hollow site, which was tried afterwards, its +1/0 level was 0.43 eV too low (13%), and its 0/−1 level 0.92 eV too high (28%). Against 46 measured levels of main-group defects in bulk crystals, placed in the middle of such stacks' channels, HSE06 gave a value for 43, and was 0.13 eV off on average (7% of the gap). That missed our marks, but beat predicting no change between like cases. Against 24 measured levels of transition metals placed likewise, HSE06 was 0.18 eV off on average (13% of the gap). That passed our check. Against 9 measured levels in insulators, which are less surely assigned, HSE06 gave a value for 7, and was 0.54 eV off on average (8% of the insulator's calculated gap), mostly too low. That missed our marks, but beat predicting no change between like cases. Against 36 measured valence offsets at insulators, HSE06 was 0.73 eV off on average (36% of their size), mostly too low. That missed our marks, but beat predicting no change between like cases. HSE06's isotropic hyperfine couplings were a median of 22% from 9 measured ones. That missed our marks, but beat predicting no change between like cases. On Al₂O₃ on Al₀.₂₅Ga₀.₇₅N(0001): The disorder of so small a cell leaves a built-in field of about 0.6 V/nm in the film, in HSE06, which shifts its levels with depth. The Al₂O₃ has partly ordered, following the crystal, with its O in five planes, so it is no true glass, though its band edges are taken as the glass's."], "members": [{"member": "0.7 Å into the amorphous Al₂O₃ from interface 1, the Ga face, (0001), of Al₀.₂₅Ga₀.₇₅N under Al₂O₃ (at O161, which was bonded to two Al and one Ga)", "note": "In HSE06 these two charges are never the lowest together. In HSE06 the search found a lower electronic state for charge +3, whose energy is given without a relaxation of its own. In r²SCAN the search found a lower electronic state for charge +3, whose energy is given without a relaxation of its own. In HSE06 these atoms have left their sites in the clean stack, by up to 1.6 Å: in charge +5 and +4, O185. The energies and levels of such a charge include that rearrangement. In HSE06's charge +5 and +4 the stack has rebonded well beyond the defect, and an atom over 5 Å away has moved by over 1 Å. Its energy and levels include that rearrangement. A cell of twice the area moves HSE06's energy of charge +5 by -0.34 eV and +4 by -0.37 eV, so the values aren't converged to better than that. In a cell of twice the area, charge +5 and +4 relaxed to other bonds, which is part of its change there. In HSE06's charge +5 and +4 three anions have bonded to each other as N–N–O, with the added N between the nitride's own N132 and O232. So those energies and levels include oxidising an N of the nitride, and neither is nitrite.", "HSE06": 0.45, "HISS": 0.91, "TASK": -0.67, "r²SCAN": -0.28}, {"member": "1.0 Å into the amorphous Al₂O₃ from interface 1, the Ga face, (0001), of Al₀.₂₅Ga₀.₇₅N under Al₂O₃ (at O164, which was bonded to two Al and one Ga)", "note": "In HSE06 these atoms have left their sites in the clean stack, by up to 2.9 Å: in charge +5, +4, +3 and +2, O234. The energies and levels of such a charge include that rearrangement. A cell of twice the area moves HSE06's energy of charge +5 by +0.63 eV, +4 by +0.60 eV, +3 by +0.27 eV and +2 by +0.22 eV, so the values aren't converged to better than that.", "HSE06": 0.33, "HISS": 0.63, "TASK": -0.74, "r²SCAN": -0.42}, {"member": "2.8 Å into the amorphous Al₂O₃ from interface 1, the Ga face, (0001), of Al₀.₂₅Ga₀.₇₅N under Al₂O₃ (at O234, which was bonded to four Al)", "note": "In HSE06 these atoms have left their sites in the clean stack, by up to 1.9 Å: in charge +5, +4 and +1, N286. The energies and levels of such a charge include that rearrangement. A cell of twice the area moves HSE06's energy of charge +5 by +0.24 eV, so the values aren't converged to better than that.", "HSE06": 0.17, "HISS": 0.72, "TASK": -0.74, "r²SCAN": -0.47}, {"member": "4.7 Å into the amorphous Al₂O₃ from interface 1, the Ga face, (0001), of Al₀.₂₅Ga₀.₇₅N under Al₂O₃ (at O207, which was bonded to three Al)", "note": "In HSE06 these two charges are never the lowest together. In HSE06 these atoms have left their sites in the clean stack, by up to 3.3 Å: in charge +5 and +4, Al178 and O217; in charge +3 and +2, O217; in charge +1, O217 and Al218. The energies and levels of such a charge include that rearrangement.", "HSE06": -0.02, "HISS": 0.45, "TASK": -1.15}], "agreement": {"margin": 0.05, "HISS against HSE06": {"on_each_member's_sign": {"agree": 3, "disagree": 0, "too_close_to_tell": 1}, "on_each_pair's_order": {"agree": 5, "disagree": 1}, "mean_difference": 0.445, "mean_absolute_difference_as_percent_of_the_mean_size": 183.5, "mean_absolute_difference_in_changes_between_members_as_percent_of_their_mean_size": 48.4}, "TASK against HSE06": {"on_each_member's_sign": {"agree": 0, "disagree": 3, "too_close_to_tell": 1}, "on_each_pair's_order": {"agree": 5, "disagree": 0, "too_close_to_tell": 1}, "mean_difference": -1.06, "mean_absolute_difference_as_percent_of_the_mean_size": 436.1, "mean_absolute_difference_in_changes_between_members_as_percent_of_their_mean_size": 45.2}, "r²SCAN against HSE06": {"on_each_member's_sign": {"agree": 0, "disagree": 3}, "on_each_pair's_order": {"agree": 2, "disagree": 0, "too_close_to_tell": 1}, "mean_difference": -0.707, "mean_absolute_difference_as_percent_of_the_mean_size": 223.2, "mean_absolute_difference_in_changes_between_members_as_percent_of_their_mean_size": 39.3}}}, {"quantity": "the level +4/+2, in eV over the valence edge of Al₀.₂₅Ga₀.₇₅N", "methods_and_checks": ["Plane-wave PAW DFT, with waves that fade out about a cutoff of 510 eV and end at 561, the one k-point (¼, ¼, ¼) and 0.01 eV of Gaussian smearing. The meta-GGA r²SCAN and the screened hybrid HSE06 each relaxed all the atoms, at a fixed lattice. Each cell is a periodic stack of 200 to 350 atoms or so, and a charge's images are corrected for in a model of layered dielectrics. Each charge has the lowest form that a search found near that site with the charge kept at the defect. Where a level lies outside the stack's gap, one of its charges is only metastable, and may lie several eV over a form that gives its carrier to the bands. A layer's band edges are calculated apart, in the same functional on a k-mesh, and lined up by the potential at its inner atoms. They are the bulk material's, and lack a thin layer's confinement, though a monolayer's are those of the lone sheet. A crystal's have r²SCAN's shift from spin–orbit coupling, which nothing else has, and a glass's lie in the tails of its bands. Against 10 measured levels of dangling bonds at Si and SiC under SiO₂, HSE06 was 0.58 eV off on average (28% of the gap). That failed our check, as it did no better between like cases than predicting no change. On Si its +1/0 levels were on average 0.31 eV too low (28%), and its 0/−1 levels 0.13 eV too high (12%). On SiC those of a C adatom over a second-layer C, which may not be the measured centre, were 2.01 eV too high (62%). On the hollow site, which was tried afterwards, its +1/0 level was 0.43 eV too low (13%), and its 0/−1 level 0.92 eV too high (28%). Against 46 measured levels of main-group defects in bulk crystals, placed in the middle of such stacks' channels, HSE06 gave a value for 43, and was 0.13 eV off on average (7% of the gap). That missed our marks, but beat predicting no change between like cases. Against 24 measured levels of transition metals placed likewise, HSE06 was 0.18 eV off on average (13% of the gap). That passed our check. Against 9 measured levels in insulators, which are less surely assigned, HSE06 gave a value for 7, and was 0.54 eV off on average (8% of the insulator's calculated gap), mostly too low. That missed our marks, but beat predicting no change between like cases. Against 36 measured valence offsets at insulators, HSE06 was 0.73 eV off on average (36% of their size), mostly too low. That missed our marks, but beat predicting no change between like cases. HSE06's isotropic hyperfine couplings were a median of 22% from 9 measured ones. That missed our marks, but beat predicting no change between like cases. On Al₂O₃ on Al₀.₂₅Ga₀.₇₅N(0001): The disorder of so small a cell leaves a built-in field of about 0.6 V/nm in the film, in HSE06, which shifts its levels with depth. The Al₂O₃ has partly ordered, following the crystal, with its O in five planes, so it is no true glass, though its band edges are taken as the glass's."], "members": [{"member": "0.7 Å into the amorphous Al₂O₃ from interface 1, the Ga face, (0001), of Al₀.₂₅Ga₀.₇₅N under Al₂O₃ (at O161, which was bonded to two Al and one Ga)", "note": "In HSE06 the search found a lower electronic state for charge +3, whose energy is given without a relaxation of its own. In r²SCAN the search found a lower electronic state for charge +3, whose energy is given without a relaxation of its own. In HSE06 these atoms have left their sites in the clean stack, by up to 1.6 Å: in charge +5 and +4, O185. The energies and levels of such a charge include that rearrangement. In HSE06's charge +5 and +4 the stack has rebonded well beyond the defect, and an atom over 5 Å away has moved by over 1 Å. Its energy and levels include that rearrangement. A cell of twice the area moves HSE06's energy of charge +5 by -0.34 eV and +4 by -0.37 eV, so the values aren't converged to better than that. In a cell of twice the area, charge +5 and +4 relaxed to other bonds, which is part of its change there. In HSE06's charge +5 and +4 three anions have bonded to each other as N–N–O, with the added N between the nitride's own N132 and O232. So those energies and levels include oxidising an N of the nitride, and neither is nitrite.", "HSE06": 0.29, "HISS": 0.69, "TASK": -0.61, "r²SCAN": -0.37}, {"member": "4.7 Å into the amorphous Al₂O₃ from interface 1, the Ga face, (0001), of Al₀.₂₅Ga₀.₇₅N under Al₂O₃ (at O207, which was bonded to three Al)", "note": "In HSE06 these atoms have left their sites in the clean stack, by up to 3.3 Å: in charge +5 and +4, Al178 and O217; in charge +3 and +2, O217; in charge +1, O217 and Al218. The energies and levels of such a charge include that rearrangement.", "HISS": 0.08, "TASK": -1.03}]}, {"quantity": "the level +3/+2, in eV over the valence edge of Al₀.₂₅Ga₀.₇₅N", "methods_and_checks": ["Plane-wave PAW DFT, with waves that fade out about a cutoff of 510 eV and end at 561, the one k-point (¼, ¼, ¼) and 0.01 eV of Gaussian smearing. The meta-GGA r²SCAN and the screened hybrid HSE06 each relaxed all the atoms, at a fixed lattice. Each cell is a periodic stack of 200 to 350 atoms or so, and a charge's images are corrected for in a model of layered dielectrics. Each charge has the lowest form that a search found near that site with the charge kept at the defect. Where a level lies outside the stack's gap, one of its charges is only metastable, and may lie several eV over a form that gives its carrier to the bands. A layer's band edges are calculated apart, in the same functional on a k-mesh, and lined up by the potential at its inner atoms. They are the bulk material's, and lack a thin layer's confinement, though a monolayer's are those of the lone sheet. A crystal's have r²SCAN's shift from spin–orbit coupling, which nothing else has, and a glass's lie in the tails of its bands. Against 10 measured levels of dangling bonds at Si and SiC under SiO₂, HSE06 was 0.58 eV off on average (28% of the gap). That failed our check, as it did no better between like cases than predicting no change. On Si its +1/0 levels were on average 0.31 eV too low (28%), and its 0/−1 levels 0.13 eV too high (12%). On SiC those of a C adatom over a second-layer C, which may not be the measured centre, were 2.01 eV too high (62%). On the hollow site, which was tried afterwards, its +1/0 level was 0.43 eV too low (13%), and its 0/−1 level 0.92 eV too high (28%). Against 46 measured levels of main-group defects in bulk crystals, placed in the middle of such stacks' channels, HSE06 gave a value for 43, and was 0.13 eV off on average (7% of the gap). That missed our marks, but beat predicting no change between like cases. Against 24 measured levels of transition metals placed likewise, HSE06 was 0.18 eV off on average (13% of the gap). That passed our check. Against 9 measured levels in insulators, which are less surely assigned, HSE06 gave a value for 7, and was 0.54 eV off on average (8% of the insulator's calculated gap), mostly too low. That missed our marks, but beat predicting no change between like cases. Against 36 measured valence offsets at insulators, HSE06 was 0.73 eV off on average (36% of their size), mostly too low. That missed our marks, but beat predicting no change between like cases. HSE06's isotropic hyperfine couplings were a median of 22% from 9 measured ones. That missed our marks, but beat predicting no change between like cases. On Al₂O₃ on Al₀.₂₅Ga₀.₇₅N(0001): The disorder of so small a cell leaves a built-in field of about 0.6 V/nm in the film, in HSE06, which shifts its levels with depth. The Al₂O₃ has partly ordered, following the crystal, with its O in five planes, so it is no true glass, though its band edges are taken as the glass's."], "members": [{"member": "0.7 Å into the amorphous Al₂O₃ from interface 1, the Ga face, (0001), of Al₀.₂₅Ga₀.₇₅N under Al₂O₃ (at O161, which was bonded to two Al and one Ga)", "note": "In HSE06 these two charges are never the lowest together. In HSE06 the search found a lower electronic state for charge +3, whose energy is given without a relaxation of its own. In r²SCAN the search found a lower electronic state for charge +3, whose energy is given without a relaxation of its own. In HSE06 these atoms have left their sites in the clean stack, by up to 1.6 Å: in charge +5 and +4, O185. The energies and levels of such a charge include that rearrangement. In HSE06's charge +5 and +4 the stack has rebonded well beyond the defect, and an atom over 5 Å away has moved by over 1 Å. Its energy and levels include that rearrangement. A cell of twice the area moves HSE06's energy of charge +5 by -0.34 eV and +4 by -0.37 eV, so the values aren't converged to better than that. In a cell of twice the area, charge +5 and +4 relaxed to other bonds, which is part of its change there. In HSE06's charge +5 and +4 three anions have bonded to each other as N–N–O, with the added N between the nitride's own N132 and O232. So those energies and levels include oxidising an N of the nitride, and neither is nitrite.", "HSE06": 0.13, "HISS": 0.47, "TASK": -0.54, "r²SCAN": -0.46}, {"member": "1.0 Å into the amorphous Al₂O₃ from interface 1, the Ga face, (0001), of Al₀.₂₅Ga₀.₇₅N under Al₂O₃ (at O164, which was bonded to two Al and one Ga)", "note": "In HSE06 these atoms have left their sites in the clean stack, by up to 2.9 Å: in charge +5, +4, +3 and +2, O234. The energies and levels of such a charge include that rearrangement. A cell of twice the area moves HSE06's energy of charge +5 by +0.63 eV, +4 by +0.60 eV, +3 by +0.27 eV and +2 by +0.22 eV, so the values aren't converged to better than that.", "HSE06": 0.55, "HISS": 0.98, "TASK": 0.16, "r²SCAN": -0.03}, {"member": "2.8 Å into the amorphous Al₂O₃ from interface 1, the Ga face, (0001), of Al₀.₂₅Ga₀.₇₅N under Al₂O₃ (at O234, which was bonded to four Al)", "note": "In HSE06 these atoms have left their sites in the clean stack, by up to 1.9 Å: in charge +5, +4 and +1, N286. The energies and levels of such a charge include that rearrangement. A cell of twice the area moves HSE06's energy of charge +5 by +0.24 eV, so the values aren't converged to better than that.", "HSE06": 0.56, "HISS": 0.93, "TASK": -0.3, "r²SCAN": -0.17}, {"member": "4.7 Å into the amorphous Al₂O₃ from interface 1, the Ga face, (0001), of Al₀.₂₅Ga₀.₇₅N under Al₂O₃ (at O207, which was bonded to three Al)", "note": "In HSE06 these two charges are never the lowest together. In HSE06 these atoms have left their sites in the clean stack, by up to 3.3 Å: in charge +5 and +4, Al178 and O217; in charge +3 and +2, O217; in charge +1, O217 and Al218. The energies and levels of such a charge include that rearrangement.", "HSE06": -0.52, "HISS": -0.29, "TASK": -0.91}], "agreement": {"margin": 0.05, "HISS against HSE06": {"on_each_member's_sign": {"agree": 4, "disagree": 0}, "on_each_pair's_order": {"agree": 5, "disagree": 0, "too_close_to_tell": 1}, "mean_difference": 0.342, "mean_absolute_difference_as_percent_of_the_mean_size": 77.8, "mean_absolute_difference_in_changes_between_members_as_percent_of_their_mean_size": 17.2}, "TASK against HSE06": {"on_each_member's_sign": {"agree": 2, "disagree": 2}, "on_each_pair's_order": {"agree": 5, "disagree": 0, "too_close_to_tell": 1}, "mean_difference": -0.578, "mean_absolute_difference_as_percent_of_the_mean_size": 131.2, "mean_absolute_difference_in_changes_between_members_as_percent_of_their_mean_size": 46.2}, "r²SCAN against HSE06": {"on_each_member's_sign": {"agree": 0, "disagree": 2, "too_close_to_tell": 1}, "on_each_pair's_order": {"agree": 2, "disagree": 0, "too_close_to_tell": 1}, "mean_difference": -0.633, "mean_absolute_difference_as_percent_of_the_mean_size": 153.2, "mean_absolute_difference_in_changes_between_members_as_percent_of_their_mean_size": 34.9}}}, {"quantity": "the level +2/+1, in eV over the valence edge of Al₀.₂₅Ga₀.₇₅N", "methods_and_checks": ["Plane-wave PAW DFT, with waves that fade out about a cutoff of 510 eV and end at 561, the one k-point (¼, ¼, ¼) and 0.01 eV of Gaussian smearing. The meta-GGA r²SCAN and the screened hybrid HSE06 each relaxed all the atoms, at a fixed lattice. Each cell is a periodic stack of 200 to 350 atoms or so, and a charge's images are corrected for in a model of layered dielectrics. Each charge has the lowest form that a search found near that site with the charge kept at the defect. Where a level lies outside the stack's gap, one of its charges is only metastable, and may lie several eV over a form that gives its carrier to the bands. A layer's band edges are calculated apart, in the same functional on a k-mesh, and lined up by the potential at its inner atoms. They are the bulk material's, and lack a thin layer's confinement, though a monolayer's are those of the lone sheet. A crystal's have r²SCAN's shift from spin–orbit coupling, which nothing else has, and a glass's lie in the tails of its bands. Against 10 measured levels of dangling bonds at Si and SiC under SiO₂, HSE06 was 0.58 eV off on average (28% of the gap). That failed our check, as it did no better between like cases than predicting no change. On Si its +1/0 levels were on average 0.31 eV too low (28%), and its 0/−1 levels 0.13 eV too high (12%). On SiC those of a C adatom over a second-layer C, which may not be the measured centre, were 2.01 eV too high (62%). On the hollow site, which was tried afterwards, its +1/0 level was 0.43 eV too low (13%), and its 0/−1 level 0.92 eV too high (28%). Against 46 measured levels of main-group defects in bulk crystals, placed in the middle of such stacks' channels, HSE06 gave a value for 43, and was 0.13 eV off on average (7% of the gap). That missed our marks, but beat predicting no change between like cases. Against 24 measured levels of transition metals placed likewise, HSE06 was 0.18 eV off on average (13% of the gap). That passed our check. Against 9 measured levels in insulators, which are less surely assigned, HSE06 gave a value for 7, and was 0.54 eV off on average (8% of the insulator's calculated gap), mostly too low. That missed our marks, but beat predicting no change between like cases. Against 36 measured valence offsets at insulators, HSE06 was 0.73 eV off on average (36% of their size), mostly too low. That missed our marks, but beat predicting no change between like cases. HSE06's isotropic hyperfine couplings were a median of 22% from 9 measured ones. That missed our marks, but beat predicting no change between like cases. On Al₂O₃ on Al₀.₂₅Ga₀.₇₅N(0001): The disorder of so small a cell leaves a built-in field of about 0.6 V/nm in the film, in HSE06, which shifts its levels with depth. The Al₂O₃ has partly ordered, following the crystal, with its O in five planes, so it is no true glass, though its band edges are taken as the glass's."], "members": [{"member": "0.7 Å into the amorphous Al₂O₃ from interface 1, the Ga face, (0001), of Al₀.₂₅Ga₀.₇₅N under Al₂O₃ (at O161, which was bonded to two Al and one Ga)", "note": "In HSE06 the search found a lower electronic state for charge +3, whose energy is given without a relaxation of its own. In r²SCAN the search found a lower electronic state for charge +3, whose energy is given without a relaxation of its own. In HSE06 these atoms have left their sites in the clean stack, by up to 1.6 Å: in charge +5 and +4, O185. The energies and levels of such a charge include that rearrangement. In HSE06's charge +5 and +4 the stack has rebonded well beyond the defect, and an atom over 5 Å away has moved by over 1 Å. Its energy and levels include that rearrangement. A cell of twice the area moves HSE06's energy of charge +5 by -0.34 eV and +4 by -0.37 eV, so the values aren't converged to better than that. In a cell of twice the area, charge +5 and +4 relaxed to other bonds, which is part of its change there. In HSE06's charge +5 and +4 three anions have bonded to each other as N–N–O, with the added N between the nitride's own N132 and O232. So those energies and levels include oxidising an N of the nitride, and neither is nitrite.", "HSE06": 0.51, "HISS": 0.95, "TASK": -0.09, "r²SCAN": -0.03}, {"member": "1.0 Å into the amorphous Al₂O₃ from interface 1, the Ga face, (0001), of Al₀.₂₅Ga₀.₇₅N under Al₂O₃ (at O164, which was bonded to two Al and one Ga)", "note": "In HSE06 these two charges are never the lowest together. In HSE06 these atoms have left their sites in the clean stack, by up to 2.9 Å: in charge +5, +4, +3 and +2, O234. The energies and levels of such a charge include that rearrangement. A cell of twice the area moves HSE06's energy of charge +5 by +0.63 eV, +4 by +0.60 eV, +3 by +0.27 eV and +2 by +0.22 eV, so the values aren't converged to better than that.", "HSE06": 1.44, "HISS": 1.97, "TASK": 0.9, "r²SCAN": 0.88}, {"member": "2.8 Å into the amorphous Al₂O₃ from interface 1, the Ga face, (0001), of Al₀.₂₅Ga₀.₇₅N under Al₂O₃ (at O234, which was bonded to four Al)", "note": "In HSE06 these atoms have left their sites in the clean stack, by up to 1.9 Å: in charge +5, +4 and +1, N286. The energies and levels of such a charge include that rearrangement. A cell of twice the area moves HSE06's energy of charge +5 by +0.24 eV, so the values aren't converged to better than that.", "HSE06": 0.7, "HISS": 1.18, "TASK": 0.35, "r²SCAN": 0.18}, {"member": "4.7 Å into the amorphous Al₂O₃ from interface 1, the Ga face, (0001), of Al₀.₂₅Ga₀.₇₅N under Al₂O₃ (at O207, which was bonded to three Al)", "note": "In HSE06 these two charges are never the lowest together. In HSE06 these atoms have left their sites in the clean stack, by up to 3.3 Å: in charge +5 and +4, Al178 and O217; in charge +3 and +2, O217; in charge +1, O217 and Al218. The energies and levels of such a charge include that rearrangement.", "HSE06": 1.44, "HISS": 1.98, "TASK": 0.76, "r²SCAN": 0.81}], "agreement": {"margin": 0.05, "HISS against HSE06": {"on_each_member's_sign": {"agree": 4, "disagree": 0}, "on_each_pair's_order": {"agree": 5, "disagree": 0, "too_close_to_tell": 1}, "mean_difference": 0.497, "mean_absolute_difference_as_percent_of_the_mean_size": 48.7, "mean_absolute_difference_in_changes_between_members_as_percent_of_their_mean_size": 9.9}, "TASK against HSE06": {"on_each_member's_sign": {"agree": 3, "disagree": 1}, "on_each_pair's_order": {"agree": 5, "disagree": 0, "too_close_to_tell": 1}, "mean_difference": -0.542, "mean_absolute_difference_as_percent_of_the_mean_size": 53.1, "mean_absolute_difference_in_changes_between_members_as_percent_of_their_mean_size": 29.7}, "r²SCAN against HSE06": {"on_each_member's_sign": {"agree": 3, "disagree": 0, "too_close_to_tell": 1}, "on_each_pair's_order": {"agree": 5, "disagree": 0, "too_close_to_tell": 1}, "mean_difference": -0.562, "mean_absolute_difference_as_percent_of_the_mean_size": 55.0, "mean_absolute_difference_in_changes_between_members_as_percent_of_their_mean_size": 9.9}}}, {"quantity": "the level +1/0, in eV over the valence edge of Al₀.₂₅Ga₀.₇₅N", "methods_and_checks": ["Plane-wave PAW DFT, with waves that fade out about a cutoff of 510 eV and end at 561, the one k-point (¼, ¼, ¼) and 0.01 eV of Gaussian smearing. The meta-GGA r²SCAN and the screened hybrid HSE06 each relaxed all the atoms, at a fixed lattice. Each cell is a periodic stack of 200 to 350 atoms or so, and a charge's images are corrected for in a model of layered dielectrics. Each charge has the lowest form that a search found near that site with the charge kept at the defect. Where a level lies outside the stack's gap, one of its charges is only metastable, and may lie several eV over a form that gives its carrier to the bands. A layer's band edges are calculated apart, in the same functional on a k-mesh, and lined up by the potential at its inner atoms. They are the bulk material's, and lack a thin layer's confinement, though a monolayer's are those of the lone sheet. A crystal's have r²SCAN's shift from spin–orbit coupling, which nothing else has, and a glass's lie in the tails of its bands. Against 10 measured levels of dangling bonds at Si and SiC under SiO₂, HSE06 was 0.58 eV off on average (28% of the gap). That failed our check, as it did no better between like cases than predicting no change. On Si its +1/0 levels were on average 0.31 eV too low (28%), and its 0/−1 levels 0.13 eV too high (12%). On SiC those of a C adatom over a second-layer C, which may not be the measured centre, were 2.01 eV too high (62%). On the hollow site, which was tried afterwards, its +1/0 level was 0.43 eV too low (13%), and its 0/−1 level 0.92 eV too high (28%). Against 46 measured levels of main-group defects in bulk crystals, placed in the middle of such stacks' channels, HSE06 gave a value for 43, and was 0.13 eV off on average (7% of the gap). That missed our marks, but beat predicting no change between like cases. Against 24 measured levels of transition metals placed likewise, HSE06 was 0.18 eV off on average (13% of the gap). That passed our check. Against 9 measured levels in insulators, which are less surely assigned, HSE06 gave a value for 7, and was 0.54 eV off on average (8% of the insulator's calculated gap), mostly too low. That missed our marks, but beat predicting no change between like cases. Against 36 measured valence offsets at insulators, HSE06 was 0.73 eV off on average (36% of their size), mostly too low. That missed our marks, but beat predicting no change between like cases. HSE06's isotropic hyperfine couplings were a median of 22% from 9 measured ones. That missed our marks, but beat predicting no change between like cases. On Al₂O₃ on Al₀.₂₅Ga₀.₇₅N(0001): The disorder of so small a cell leaves a built-in field of about 0.6 V/nm in the film, in HSE06, which shifts its levels with depth. The Al₂O₃ has partly ordered, following the crystal, with its O in five planes, so it is no true glass, though its band edges are taken as the glass's."], "members": [{"member": "0.7 Å into the amorphous Al₂O₃ from interface 1, the Ga face, (0001), of Al₀.₂₅Ga₀.₇₅N under Al₂O₃ (at O161, which was bonded to two Al and one Ga)", "note": "In HSE06 the search found a lower electronic state for charge +3, whose energy is given without a relaxation of its own. In r²SCAN the search found a lower electronic state for charge +3, whose energy is given without a relaxation of its own. In HSE06 these atoms have left their sites in the clean stack, by up to 1.6 Å: in charge +5 and +4, O185. The energies and levels of such a charge include that rearrangement. In HSE06's charge +5 and +4 the stack has rebonded well beyond the defect, and an atom over 5 Å away has moved by over 1 Å. Its energy and levels include that rearrangement. A cell of twice the area moves HSE06's energy of charge +5 by -0.34 eV and +4 by -0.37 eV, so the values aren't converged to better than that. In a cell of twice the area, charge +5 and +4 relaxed to other bonds, which is part of its change there. In HSE06's charge +5 and +4 three anions have bonded to each other as N–N–O, with the added N between the nitride's own N132 and O232. So those energies and levels include oxidising an N of the nitride, and neither is nitrite.", "HSE06": 1.3, "HISS": 1.57, "TASK": 0.54, "r²SCAN": 0.58}, {"member": "1.0 Å into the amorphous Al₂O₃ from interface 1, the Ga face, (0001), of Al₀.₂₅Ga₀.₇₅N under Al₂O₃ (at O164, which was bonded to two Al and one Ga)", "note": "In HSE06 these two charges are never the lowest together. In HSE06 these atoms have left their sites in the clean stack, by up to 2.9 Å: in charge +5, +4, +3 and +2, O234. The energies and levels of such a charge include that rearrangement. A cell of twice the area moves HSE06's energy of charge +5 by +0.63 eV, +4 by +0.60 eV, +3 by +0.27 eV and +2 by +0.22 eV, so the values aren't converged to better than that.", "HSE06": 0.84, "HISS": 1.12, "TASK": -0.19, "r²SCAN": 0.03}, {"member": "2.8 Å into the amorphous Al₂O₃ from interface 1, the Ga face, (0001), of Al₀.₂₅Ga₀.₇₅N under Al₂O₃ (at O234, which was bonded to four Al)", "note": "In HSE06 these two charges are never the lowest together. In HSE06 these atoms have left their sites in the clean stack, by up to 1.9 Å: in charge +5, +4 and +1, N286. The energies and levels of such a charge include that rearrangement. A cell of twice the area moves HSE06's energy of charge +5 by +0.24 eV, so the values aren't converged to better than that.", "HSE06": 2.27, "HISS": 2.59, "TASK": 1.25, "r²SCAN": 1.42}, {"member": "4.7 Å into the amorphous Al₂O₃ from interface 1, the Ga face, (0001), of Al₀.₂₅Ga₀.₇₅N under Al₂O₃ (at O207, which was bonded to three Al)", "note": "In HSE06 these two charges are never the lowest together. In HSE06 these atoms have left their sites in the clean stack, by up to 3.3 Å: in charge +5 and +4, Al178 and O217; in charge +3 and +2, O217; in charge +1, O217 and Al218. The energies and levels of such a charge include that rearrangement.", "HSE06": 0.72, "HISS": 0.89, "TASK": -0.26, "r²SCAN": -0.13}], "agreement": {"margin": 0.05, "HISS against HSE06": {"on_each_member's_sign": {"agree": 4, "disagree": 0}, "on_each_pair's_order": {"agree": 6, "disagree": 0}, "mean_difference": 0.26, "mean_absolute_difference_as_percent_of_the_mean_size": 20.3, "mean_absolute_difference_in_changes_between_members_as_percent_of_their_mean_size": 9.0}, "TASK against HSE06": {"on_each_member's_sign": {"agree": 2, "disagree": 2}, "on_each_pair's_order": {"agree": 6, "disagree": 0}, "mean_difference": -0.948, "mean_absolute_difference_as_percent_of_the_mean_size": 73.9, "mean_absolute_difference_in_changes_between_members_as_percent_of_their_mean_size": 16.6}, "r²SCAN against HSE06": {"on_each_member's_sign": {"agree": 2, "disagree": 1, "too_close_to_tell": 1}, "on_each_pair's_order": {"agree": 6, "disagree": 0}, "mean_difference": -0.807, "mean_absolute_difference_as_percent_of_the_mean_size": 63.0, "mean_absolute_difference_in_changes_between_members_as_percent_of_their_mean_size": 8.4}}}, {"quantity": "the level 0/−1, in eV over the valence edge of Al₀.₂₅Ga₀.₇₅N", "methods_and_checks": ["Plane-wave PAW DFT, with waves that fade out about a cutoff of 510 eV and end at 561, the one k-point (¼, ¼, ¼) and 0.01 eV of Gaussian smearing. The meta-GGA r²SCAN and the screened hybrid HSE06 each relaxed all the atoms, at a fixed lattice. Each cell is a periodic stack of 200 to 350 atoms or so, and a charge's images are corrected for in a model of layered dielectrics. Each charge has the lowest form that a search found near that site with the charge kept at the defect. Where a level lies outside the stack's gap, one of its charges is only metastable, and may lie several eV over a form that gives its carrier to the bands. A layer's band edges are calculated apart, in the same functional on a k-mesh, and lined up by the potential at its inner atoms. They are the bulk material's, and lack a thin layer's confinement, though a monolayer's are those of the lone sheet. A crystal's have r²SCAN's shift from spin–orbit coupling, which nothing else has, and a glass's lie in the tails of its bands. Against 10 measured levels of dangling bonds at Si and SiC under SiO₂, HSE06 was 0.58 eV off on average (28% of the gap). That failed our check, as it did no better between like cases than predicting no change. On Si its +1/0 levels were on average 0.31 eV too low (28%), and its 0/−1 levels 0.13 eV too high (12%). On SiC those of a C adatom over a second-layer C, which may not be the measured centre, were 2.01 eV too high (62%). On the hollow site, which was tried afterwards, its +1/0 level was 0.43 eV too low (13%), and its 0/−1 level 0.92 eV too high (28%). Against 46 measured levels of main-group defects in bulk crystals, placed in the middle of such stacks' channels, HSE06 gave a value for 43, and was 0.13 eV off on average (7% of the gap). That missed our marks, but beat predicting no change between like cases. Against 24 measured levels of transition metals placed likewise, HSE06 was 0.18 eV off on average (13% of the gap). That passed our check. Against 9 measured levels in insulators, which are less surely assigned, HSE06 gave a value for 7, and was 0.54 eV off on average (8% of the insulator's calculated gap), mostly too low. That missed our marks, but beat predicting no change between like cases. Against 36 measured valence offsets at insulators, HSE06 was 0.73 eV off on average (36% of their size), mostly too low. That missed our marks, but beat predicting no change between like cases. HSE06's isotropic hyperfine couplings were a median of 22% from 9 measured ones. That missed our marks, but beat predicting no change between like cases. On Al₂O₃ on Al₀.₂₅Ga₀.₇₅N(0001): The disorder of so small a cell leaves a built-in field of about 0.6 V/nm in the film, in HSE06, which shifts its levels with depth. The Al₂O₃ has partly ordered, following the crystal, with its O in five planes, so it is no true glass, though its band edges are taken as the glass's."], "members": [{"member": "0.7 Å into the amorphous Al₂O₃ from interface 1, the Ga face, (0001), of Al₀.₂₅Ga₀.₇₅N under Al₂O₃ (at O161, which was bonded to two Al and one Ga)", "note": "In HSE06 the search found a lower electronic state for charge +3, whose energy is given without a relaxation of its own. In r²SCAN the search found a lower electronic state for charge +3, whose energy is given without a relaxation of its own. In HSE06 these atoms have left their sites in the clean stack, by up to 1.6 Å: in charge +5 and +4, O185. The energies and levels of such a charge include that rearrangement. In HSE06's charge +5 and +4 the stack has rebonded well beyond the defect, and an atom over 5 Å away has moved by over 1 Å. Its energy and levels include that rearrangement. A cell of twice the area moves HSE06's energy of charge +5 by -0.34 eV and +4 by -0.37 eV, so the values aren't converged to better than that. In a cell of twice the area, charge +5 and +4 relaxed to other bonds, which is part of its change there. In HSE06's charge +5 and +4 three anions have bonded to each other as N–N–O, with the added N between the nitride's own N132 and O232. So those energies and levels include oxidising an N of the nitride, and neither is nitrite.", "HSE06": 2.46, "HISS": 3.01, "TASK": 1.89, "r²SCAN": 1.92}, {"member": "1.0 Å into the amorphous Al₂O₃ from interface 1, the Ga face, (0001), of Al₀.₂₅Ga₀.₇₅N under Al₂O₃ (at O164, which was bonded to two Al and one Ga)", "note": "In HSE06 these atoms have left their sites in the clean stack, by up to 2.9 Å: in charge +5, +4, +3 and +2, O234. The energies and levels of such a charge include that rearrangement. A cell of twice the area moves HSE06's energy of charge +5 by +0.63 eV, +4 by +0.60 eV, +3 by +0.27 eV and +2 by +0.22 eV, so the values aren't converged to better than that.", "HSE06": 2.44, "HISS": 3.01, "TASK": 1.86, "r²SCAN": 1.89}, {"member": "2.8 Å into the amorphous Al₂O₃ from interface 1, the Ga face, (0001), of Al₀.₂₅Ga₀.₇₅N under Al₂O₃ (at O234, which was bonded to four Al)", "note": "In HSE06 these two charges are never the lowest together. In HSE06 these atoms have left their sites in the clean stack, by up to 1.9 Å: in charge +5, +4 and +1, N286. The energies and levels of such a charge include that rearrangement. A cell of twice the area moves HSE06's energy of charge +5 by +0.24 eV, so the values aren't converged to better than that.", "HSE06": 0.89, "HISS": 1.39, "TASK": 0.2, "r²SCAN": 0.35}, {"member": "4.7 Å into the amorphous Al₂O₃ from interface 1, the Ga face, (0001), of Al₀.₂₅Ga₀.₇₅N under Al₂O₃ (at O207, which was bonded to three Al)", "note": "In HSE06 these atoms have left their sites in the clean stack, by up to 3.3 Å: in charge +5 and +4, Al178 and O217; in charge +3 and +2, O217; in charge +1, O217 and Al218. The energies and levels of such a charge include that rearrangement.", "HSE06": 1.33, "HISS": 1.93, "TASK": 0.67, "r²SCAN": 0.83}], "agreement": {"margin": 0.05, "HISS against HSE06": {"on_each_member's_sign": {"agree": 4, "disagree": 0}, "on_each_pair's_order": {"agree": 5, "disagree": 0, "too_close_to_tell": 1}, "mean_difference": 0.555, "mean_absolute_difference_as_percent_of_the_mean_size": 31.2, "mean_absolute_difference_in_changes_between_members_as_percent_of_their_mean_size": 5.5}, "TASK against HSE06": {"on_each_member's_sign": {"agree": 4, "disagree": 0}, "on_each_pair's_order": {"agree": 5, "disagree": 0, "too_close_to_tell": 1}, "mean_difference": -0.625, "mean_absolute_difference_as_percent_of_the_mean_size": 35.1, "mean_absolute_difference_in_changes_between_members_as_percent_of_their_mean_size": 7.6}, "r²SCAN against HSE06": {"on_each_member's_sign": {"agree": 4, "disagree": 0}, "on_each_pair's_order": {"agree": 5, "disagree": 0, "too_close_to_tell": 1}, "mean_difference": -0.533, "mean_absolute_difference_as_percent_of_the_mean_size": 29.9, "mean_absolute_difference_in_changes_between_members_as_percent_of_their_mean_size": 2.6}}}, {"quantity": "the formation energy of charge +5, in eV, with atoms exchanged with their elements and the Fermi level at the valence edge of Al₀.₂₅Ga₀.₇₅N", "methods_and_checks": ["Plane-wave PAW DFT, with waves that fade out about a cutoff of 510 eV and end at 561, the one k-point (¼, ¼, ¼) and 0.01 eV of Gaussian smearing. The meta-GGA r²SCAN and the screened hybrid HSE06 each relaxed all the atoms, at a fixed lattice. Each cell is a periodic stack of 200 to 350 atoms or so, and a charge's images are corrected for in a model of layered dielectrics. Each charge has the lowest form that a search found near that site with the charge kept at the defect. Where a level lies outside the stack's gap, one of its charges is only metastable, and may lie several eV over a form that gives its carrier to the bands. A layer's band edges are calculated apart, in the same functional on a k-mesh, and lined up by the potential at its inner atoms. They are the bulk material's, and lack a thin layer's confinement, though a monolayer's are those of the lone sheet. A crystal's have r²SCAN's shift from spin–orbit coupling, which nothing else has, and a glass's lie in the tails of its bands. Against 10 measured levels of dangling bonds at Si and SiC under SiO₂, HSE06 was 0.58 eV off on average (28% of the gap). That failed our check, as it did no better between like cases than predicting no change. On Si its +1/0 levels were on average 0.31 eV too low (28%), and its 0/−1 levels 0.13 eV too high (12%). On SiC those of a C adatom over a second-layer C, which may not be the measured centre, were 2.01 eV too high (62%). On the hollow site, which was tried afterwards, its +1/0 level was 0.43 eV too low (13%), and its 0/−1 level 0.92 eV too high (28%). Against 46 measured levels of main-group defects in bulk crystals, placed in the middle of such stacks' channels, HSE06 gave a value for 43, and was 0.13 eV off on average (7% of the gap). That missed our marks, but beat predicting no change between like cases. Against 24 measured levels of transition metals placed likewise, HSE06 was 0.18 eV off on average (13% of the gap). That passed our check. Against 9 measured levels in insulators, which are less surely assigned, HSE06 gave a value for 7, and was 0.54 eV off on average (8% of the insulator's calculated gap), mostly too low. That missed our marks, but beat predicting no change between like cases. Against 36 measured valence offsets at insulators, HSE06 was 0.73 eV off on average (36% of their size), mostly too low. That missed our marks, but beat predicting no change between like cases. HSE06's isotropic hyperfine couplings were a median of 22% from 9 measured ones. That missed our marks, but beat predicting no change between like cases. On Al₂O₃ on Al₀.₂₅Ga₀.₇₅N(0001): The disorder of so small a cell leaves a built-in field of about 0.6 V/nm in the film, in HSE06, which shifts its levels with depth. The Al₂O₃ has partly ordered, following the crystal, with its O in five planes, so it is no true glass, though its band edges are taken as the glass's."], "members": [{"member": "0.7 Å into the amorphous Al₂O₃ from interface 1, the Ga face, (0001), of Al₀.₂₅Ga₀.₇₅N under Al₂O₃ (at O161, which was bonded to two Al and one Ga)", "note": "In HSE06 the search found a lower electronic state for charge +3, whose energy is given without a relaxation of its own. In r²SCAN the search found a lower electronic state for charge +3, whose energy is given without a relaxation of its own. In HSE06 these atoms have left their sites in the clean stack, by up to 1.6 Å: in charge +5 and +4, O185. The energies and levels of such a charge include that rearrangement. In HSE06's charge +5 and +4 the stack has rebonded well beyond the defect, and an atom over 5 Å away has moved by over 1 Å. Its energy and levels include that rearrangement. A cell of twice the area moves HSE06's energy of charge +5 by -0.34 eV and +4 by -0.37 eV, so the values aren't converged to better than that. In a cell of twice the area, charge +5 and +4 relaxed to other bonds, which is part of its change there. In HSE06's charge +5 and +4 three anions have bonded to each other as N–N–O, with the added N between the nitride's own N132 and O232. So those energies and levels include oxidising an N of the nitride, and neither is nitrite.", "HSE06": 3.13, "HISS": 1.49, "r²SCAN": 6.11}, {"member": "1.0 Å into the amorphous Al₂O₃ from interface 1, the Ga face, (0001), of Al₀.₂₅Ga₀.₇₅N under Al₂O₃ (at O164, which was bonded to two Al and one Ga)", "note": "In HSE06 these atoms have left their sites in the clean stack, by up to 2.9 Å: in charge +5, +4, +3 and +2, O234. The energies and levels of such a charge include that rearrangement. A cell of twice the area moves HSE06's energy of charge +5 by +0.63 eV, +4 by +0.60 eV, +3 by +0.27 eV and +2 by +0.22 eV, so the values aren't converged to better than that.", "HSE06": 1.8, "HISS": 0.03}, {"member": "2.8 Å into the amorphous Al₂O₃ from interface 1, the Ga face, (0001), of Al₀.₂₅Ga₀.₇₅N under Al₂O₃ (at O234, which was bonded to four Al)", "note": "In HSE06 these atoms have left their sites in the clean stack, by up to 1.9 Å: in charge +5, +4 and +1, N286. The energies and levels of such a charge include that rearrangement. A cell of twice the area moves HSE06's energy of charge +5 by +0.24 eV, so the values aren't converged to better than that.", "HSE06": 2.29, "HISS": 0.25}, {"member": "4.7 Å into the amorphous Al₂O₃ from interface 1, the Ga face, (0001), of Al₀.₂₅Ga₀.₇₅N under Al₂O₃ (at O207, which was bonded to three Al)", "note": "In HSE06 these atoms have left their sites in the clean stack, by up to 3.3 Å: in charge +5 and +4, Al178 and O217; in charge +3 and +2, O217; in charge +1, O217 and Al218. The energies and levels of such a charge include that rearrangement."}]}, {"quantity": "the formation energy of charge +4, in eV, with atoms exchanged with their elements and the Fermi level at the valence edge of Al₀.₂₅Ga₀.₇₅N", "methods_and_checks": ["Plane-wave PAW DFT, with waves that fade out about a cutoff of 510 eV and end at 561, the one k-point (¼, ¼, ¼) and 0.01 eV of Gaussian smearing. The meta-GGA r²SCAN and the screened hybrid HSE06 each relaxed all the atoms, at a fixed lattice. Each cell is a periodic stack of 200 to 350 atoms or so, and a charge's images are corrected for in a model of layered dielectrics. Each charge has the lowest form that a search found near that site with the charge kept at the defect. Where a level lies outside the stack's gap, one of its charges is only metastable, and may lie several eV over a form that gives its carrier to the bands. A layer's band edges are calculated apart, in the same functional on a k-mesh, and lined up by the potential at its inner atoms. They are the bulk material's, and lack a thin layer's confinement, though a monolayer's are those of the lone sheet. A crystal's have r²SCAN's shift from spin–orbit coupling, which nothing else has, and a glass's lie in the tails of its bands. Against 10 measured levels of dangling bonds at Si and SiC under SiO₂, HSE06 was 0.58 eV off on average (28% of the gap). That failed our check, as it did no better between like cases than predicting no change. On Si its +1/0 levels were on average 0.31 eV too low (28%), and its 0/−1 levels 0.13 eV too high (12%). On SiC those of a C adatom over a second-layer C, which may not be the measured centre, were 2.01 eV too high (62%). On the hollow site, which was tried afterwards, its +1/0 level was 0.43 eV too low (13%), and its 0/−1 level 0.92 eV too high (28%). Against 46 measured levels of main-group defects in bulk crystals, placed in the middle of such stacks' channels, HSE06 gave a value for 43, and was 0.13 eV off on average (7% of the gap). That missed our marks, but beat predicting no change between like cases. Against 24 measured levels of transition metals placed likewise, HSE06 was 0.18 eV off on average (13% of the gap). That passed our check. Against 9 measured levels in insulators, which are less surely assigned, HSE06 gave a value for 7, and was 0.54 eV off on average (8% of the insulator's calculated gap), mostly too low. That missed our marks, but beat predicting no change between like cases. Against 36 measured valence offsets at insulators, HSE06 was 0.73 eV off on average (36% of their size), mostly too low. That missed our marks, but beat predicting no change between like cases. HSE06's isotropic hyperfine couplings were a median of 22% from 9 measured ones. That missed our marks, but beat predicting no change between like cases. On Al₂O₃ on Al₀.₂₅Ga₀.₇₅N(0001): The disorder of so small a cell leaves a built-in field of about 0.6 V/nm in the film, in HSE06, which shifts its levels with depth. The Al₂O₃ has partly ordered, following the crystal, with its O in five planes, so it is no true glass, though its band edges are taken as the glass's."], "members": [{"member": "0.7 Å into the amorphous Al₂O₃ from interface 1, the Ga face, (0001), of Al₀.₂₅Ga₀.₇₅N under Al₂O₃ (at O161, which was bonded to two Al and one Ga)", "note": "In HSE06 the search found a lower electronic state for charge +3, whose energy is given without a relaxation of its own. In r²SCAN the search found a lower electronic state for charge +3, whose energy is given without a relaxation of its own. In HSE06 these atoms have left their sites in the clean stack, by up to 1.6 Å: in charge +5 and +4, O185. The energies and levels of such a charge include that rearrangement. In HSE06's charge +5 and +4 the stack has rebonded well beyond the defect, and an atom over 5 Å away has moved by over 1 Å. Its energy and levels include that rearrangement. A cell of twice the area moves HSE06's energy of charge +5 by -0.34 eV and +4 by -0.37 eV, so the values aren't converged to better than that. In a cell of twice the area, charge +5 and +4 relaxed to other bonds, which is part of its change there. In HSE06's charge +5 and +4 three anions have bonded to each other as N–N–O, with the added N between the nitride's own N132 and O232. So those energies and levels include oxidising an N of the nitride, and neither is nitrite.", "HSE06": 2.7, "HISS": 1.29, "r²SCAN": 5.24}, {"member": "1.0 Å into the amorphous Al₂O₃ from interface 1, the Ga face, (0001), of Al₀.₂₅Ga₀.₇₅N under Al₂O₃ (at O164, which was bonded to two Al and one Ga)", "note": "In HSE06 these atoms have left their sites in the clean stack, by up to 2.9 Å: in charge +5, +4, +3 and +2, O234. The energies and levels of such a charge include that rearrangement. A cell of twice the area moves HSE06's energy of charge +5 by +0.63 eV, +4 by +0.60 eV, +3 by +0.27 eV and +2 by +0.22 eV, so the values aren't converged to better than that.", "HSE06": 1.57, "HISS": 0.08, "r²SCAN": 4.21}, {"member": "2.8 Å into the amorphous Al₂O₃ from interface 1, the Ga face, (0001), of Al₀.₂₅Ga₀.₇₅N under Al₂O₃ (at O234, which was bonded to four Al)", "note": "In HSE06 these atoms have left their sites in the clean stack, by up to 1.9 Å: in charge +5, +4 and +1, N286. The energies and levels of such a charge include that rearrangement. A cell of twice the area moves HSE06's energy of charge +5 by +0.24 eV, so the values aren't converged to better than that.", "HSE06": 1.96, "HISS": 0.35, "r²SCAN": 4.66}, {"member": "4.7 Å into the amorphous Al₂O₃ from interface 1, the Ga face, (0001), of Al₀.₂₅Ga₀.₇₅N under Al₂O₃ (at O207, which was bonded to three Al)", "note": "In HSE06 these atoms have left their sites in the clean stack, by up to 3.3 Å: in charge +5 and +4, Al178 and O217; in charge +3 and +2, O217; in charge +1, O217 and Al218. The energies and levels of such a charge include that rearrangement.", "HSE06": 3.61, "HISS": 2.28}], "agreement": {"margin": 0.05, "all methods": {"on_each_member's_sign": {"agree": 4, "disagree": 0}, "on_each_pair's_order": {"agree": 6, "disagree": 0}}, "HISS against HSE06": {"on_each_member's_sign": {"agree": 4, "disagree": 0}, "on_each_pair's_order": {"agree": 6, "disagree": 0}, "mean_difference": -1.46, "mean_absolute_difference_as_percent_of_the_mean_size": 59.3, "mean_absolute_difference_in_changes_between_members_as_percent_of_their_mean_size": 13.4}, "r²SCAN against HSE06": {"on_each_member's_sign": {"agree": 3, "disagree": 0}, "on_each_pair's_order": {"agree": 3, "disagree": 0}, "mean_difference": 2.63, "mean_absolute_difference_as_percent_of_the_mean_size": 126.5, "mean_absolute_difference_in_changes_between_members_as_percent_of_their_mean_size": 14.2}}}, {"quantity": "the formation energy of charge +3, in eV, with atoms exchanged with their elements and the Fermi level at the valence edge of Al₀.₂₅Ga₀.₇₅N", "methods_and_checks": ["Plane-wave PAW DFT, with waves that fade out about a cutoff of 510 eV and end at 561, the one k-point (¼, ¼, ¼) and 0.01 eV of Gaussian smearing. The meta-GGA r²SCAN and the screened hybrid HSE06 each relaxed all the atoms, at a fixed lattice. Each cell is a periodic stack of 200 to 350 atoms or so, and a charge's images are corrected for in a model of layered dielectrics. Each charge has the lowest form that a search found near that site with the charge kept at the defect. Where a level lies outside the stack's gap, one of its charges is only metastable, and may lie several eV over a form that gives its carrier to the bands. A layer's band edges are calculated apart, in the same functional on a k-mesh, and lined up by the potential at its inner atoms. They are the bulk material's, and lack a thin layer's confinement, though a monolayer's are those of the lone sheet. A crystal's have r²SCAN's shift from spin–orbit coupling, which nothing else has, and a glass's lie in the tails of its bands. Against 10 measured levels of dangling bonds at Si and SiC under SiO₂, HSE06 was 0.58 eV off on average (28% of the gap). That failed our check, as it did no better between like cases than predicting no change. On Si its +1/0 levels were on average 0.31 eV too low (28%), and its 0/−1 levels 0.13 eV too high (12%). On SiC those of a C adatom over a second-layer C, which may not be the measured centre, were 2.01 eV too high (62%). On the hollow site, which was tried afterwards, its +1/0 level was 0.43 eV too low (13%), and its 0/−1 level 0.92 eV too high (28%). Against 46 measured levels of main-group defects in bulk crystals, placed in the middle of such stacks' channels, HSE06 gave a value for 43, and was 0.13 eV off on average (7% of the gap). That missed our marks, but beat predicting no change between like cases. Against 24 measured levels of transition metals placed likewise, HSE06 was 0.18 eV off on average (13% of the gap). That passed our check. Against 9 measured levels in insulators, which are less surely assigned, HSE06 gave a value for 7, and was 0.54 eV off on average (8% of the insulator's calculated gap), mostly too low. That missed our marks, but beat predicting no change between like cases. Against 36 measured valence offsets at insulators, HSE06 was 0.73 eV off on average (36% of their size), mostly too low. That missed our marks, but beat predicting no change between like cases. HSE06's isotropic hyperfine couplings were a median of 22% from 9 measured ones. That missed our marks, but beat predicting no change between like cases. On Al₂O₃ on Al₀.₂₅Ga₀.₇₅N(0001): The disorder of so small a cell leaves a built-in field of about 0.6 V/nm in the film, in HSE06, which shifts its levels with depth. The Al₂O₃ has partly ordered, following the crystal, with its O in five planes, so it is no true glass, though its band edges are taken as the glass's."], "members": [{"member": "0.7 Å into the amorphous Al₂O₃ from interface 1, the Ga face, (0001), of Al₀.₂₅Ga₀.₇₅N under Al₂O₃ (at O161, which was bonded to two Al and one Ga)", "note": "In HSE06 the search found a lower electronic state for charge +3, whose energy is given without a relaxation of its own. In r²SCAN the search found a lower electronic state for charge +3, whose energy is given without a relaxation of its own. In HSE06 these atoms have left their sites in the clean stack, by up to 1.6 Å: in charge +5 and +4, O185. The energies and levels of such a charge include that rearrangement. In HSE06's charge +5 and +4 the stack has rebonded well beyond the defect, and an atom over 5 Å away has moved by over 1 Å. Its energy and levels include that rearrangement. A cell of twice the area moves HSE06's energy of charge +5 by -0.34 eV and +4 by -0.37 eV, so the values aren't converged to better than that. In a cell of twice the area, charge +5 and +4 relaxed to other bonds, which is part of its change there. In HSE06's charge +5 and +4 three anions have bonded to each other as N–N–O, with the added N between the nitride's own N132 and O232. So those energies and levels include oxidising an N of the nitride, and neither is nitrite.", "HSE06": 3.15, "HISS": 2.2, "r²SCAN": 4.96}, {"member": "1.0 Å into the amorphous Al₂O₃ from interface 1, the Ga face, (0001), of Al₀.₂₅Ga₀.₇₅N under Al₂O₃ (at O164, which was bonded to two Al and one Ga)", "note": "In HSE06 these atoms have left their sites in the clean stack, by up to 2.9 Å: in charge +5, +4, +3 and +2, O234. The energies and levels of such a charge include that rearrangement. A cell of twice the area moves HSE06's energy of charge +5 by +0.63 eV, +4 by +0.60 eV, +3 by +0.27 eV and +2 by +0.22 eV, so the values aren't converged to better than that.", "HSE06": 1.9, "HISS": 0.71, "r²SCAN": 3.79}, {"member": "2.8 Å into the amorphous Al₂O₃ from interface 1, the Ga face, (0001), of Al₀.₂₅Ga₀.₇₅N under Al₂O₃ (at O234, which was bonded to four Al)", "note": "In HSE06 these atoms have left their sites in the clean stack, by up to 1.9 Å: in charge +5, +4 and +1, N286. The energies and levels of such a charge include that rearrangement. A cell of twice the area moves HSE06's energy of charge +5 by +0.24 eV, so the values aren't converged to better than that.", "HSE06": 2.14, "HISS": 1.07, "r²SCAN": 4.19}, {"member": "4.7 Å into the amorphous Al₂O₃ from interface 1, the Ga face, (0001), of Al₀.₂₅Ga₀.₇₅N under Al₂O₃ (at O207, which was bonded to three Al)", "note": "In HSE06 these atoms have left their sites in the clean stack, by up to 3.3 Å: in charge +5 and +4, Al178 and O217; in charge +3 and +2, O217; in charge +1, O217 and Al218. The energies and levels of such a charge include that rearrangement.", "HSE06": 3.58, "HISS": 2.73}], "agreement": {"margin": 0.05, "all methods": {"on_each_member's_sign": {"agree": 4, "disagree": 0}, "on_each_pair's_order": {"agree": 6, "disagree": 0}}, "HISS against HSE06": {"on_each_member's_sign": {"agree": 4, "disagree": 0}, "on_each_pair's_order": {"agree": 6, "disagree": 0}, "mean_difference": -1.01, "mean_absolute_difference_as_percent_of_the_mean_size": 37.7, "mean_absolute_difference_in_changes_between_members_as_percent_of_their_mean_size": 18.8}, "r²SCAN against HSE06": {"on_each_member's_sign": {"agree": 3, "disagree": 0}, "on_each_pair's_order": {"agree": 3, "disagree": 0}, "mean_difference": 1.92, "mean_absolute_difference_as_percent_of_the_mean_size": 80.0, "mean_absolute_difference_in_changes_between_members_as_percent_of_their_mean_size": 19.2}}}, {"quantity": "the formation energy of charge +2, in eV, with atoms exchanged with their elements and the Fermi level at the valence edge of Al₀.₂₅Ga₀.₇₅N", "methods_and_checks": ["Plane-wave PAW DFT, with waves that fade out about a cutoff of 510 eV and end at 561, the one k-point (¼, ¼, ¼) and 0.01 eV of Gaussian smearing. The meta-GGA r²SCAN and the screened hybrid HSE06 each relaxed all the atoms, at a fixed lattice. Each cell is a periodic stack of 200 to 350 atoms or so, and a charge's images are corrected for in a model of layered dielectrics. Each charge has the lowest form that a search found near that site with the charge kept at the defect. Where a level lies outside the stack's gap, one of its charges is only metastable, and may lie several eV over a form that gives its carrier to the bands. A layer's band edges are calculated apart, in the same functional on a k-mesh, and lined up by the potential at its inner atoms. They are the bulk material's, and lack a thin layer's confinement, though a monolayer's are those of the lone sheet. A crystal's have r²SCAN's shift from spin–orbit coupling, which nothing else has, and a glass's lie in the tails of its bands. Against 10 measured levels of dangling bonds at Si and SiC under SiO₂, HSE06 was 0.58 eV off on average (28% of the gap). That failed our check, as it did no better between like cases than predicting no change. On Si its +1/0 levels were on average 0.31 eV too low (28%), and its 0/−1 levels 0.13 eV too high (12%). On SiC those of a C adatom over a second-layer C, which may not be the measured centre, were 2.01 eV too high (62%). On the hollow site, which was tried afterwards, its +1/0 level was 0.43 eV too low (13%), and its 0/−1 level 0.92 eV too high (28%). Against 46 measured levels of main-group defects in bulk crystals, placed in the middle of such stacks' channels, HSE06 gave a value for 43, and was 0.13 eV off on average (7% of the gap). That missed our marks, but beat predicting no change between like cases. Against 24 measured levels of transition metals placed likewise, HSE06 was 0.18 eV off on average (13% of the gap). That passed our check. Against 9 measured levels in insulators, which are less surely assigned, HSE06 gave a value for 7, and was 0.54 eV off on average (8% of the insulator's calculated gap), mostly too low. That missed our marks, but beat predicting no change between like cases. Against 36 measured valence offsets at insulators, HSE06 was 0.73 eV off on average (36% of their size), mostly too low. That missed our marks, but beat predicting no change between like cases. HSE06's isotropic hyperfine couplings were a median of 22% from 9 measured ones. That missed our marks, but beat predicting no change between like cases. On Al₂O₃ on Al₀.₂₅Ga₀.₇₅N(0001): The disorder of so small a cell leaves a built-in field of about 0.6 V/nm in the film, in HSE06, which shifts its levels with depth. The Al₂O₃ has partly ordered, following the crystal, with its O in five planes, so it is no true glass, though its band edges are taken as the glass's."], "members": [{"member": "0.7 Å into the amorphous Al₂O₃ from interface 1, the Ga face, (0001), of Al₀.₂₅Ga₀.₇₅N under Al₂O₃ (at O161, which was bonded to two Al and one Ga)", "note": "In HSE06 the search found a lower electronic state for charge +3, whose energy is given without a relaxation of its own. In r²SCAN the search found a lower electronic state for charge +3, whose energy is given without a relaxation of its own. In HSE06 these atoms have left their sites in the clean stack, by up to 1.6 Å: in charge +5 and +4, O185. The energies and levels of such a charge include that rearrangement. In HSE06's charge +5 and +4 the stack has rebonded well beyond the defect, and an atom over 5 Å away has moved by over 1 Å. Its energy and levels include that rearrangement. A cell of twice the area moves HSE06's energy of charge +5 by -0.34 eV and +4 by -0.37 eV, so the values aren't converged to better than that. In a cell of twice the area, charge +5 and +4 relaxed to other bonds, which is part of its change there. In HSE06's charge +5 and +4 three anions have bonded to each other as N–N–O, with the added N between the nitride's own N132 and O232. So those energies and levels include oxidising an N of the nitride, and neither is nitrite.", "HSE06": 3.28, "HISS": 2.67, "r²SCAN": 4.5}, {"member": "1.0 Å into the amorphous Al₂O₃ from interface 1, the Ga face, (0001), of Al₀.₂₅Ga₀.₇₅N under Al₂O₃ (at O164, which was bonded to two Al and one Ga)", "note": "In HSE06 these atoms have left their sites in the clean stack, by up to 2.9 Å: in charge +5, +4, +3 and +2, O234. The energies and levels of such a charge include that rearrangement. A cell of twice the area moves HSE06's energy of charge +5 by +0.63 eV, +4 by +0.60 eV, +3 by +0.27 eV and +2 by +0.22 eV, so the values aren't converged to better than that.", "HSE06": 2.45, "HISS": 1.69, "r²SCAN": 3.76}, {"member": "2.8 Å into the amorphous Al₂O₃ from interface 1, the Ga face, (0001), of Al₀.₂₅Ga₀.₇₅N under Al₂O₃ (at O234, which was bonded to four Al)", "note": "In HSE06 these atoms have left their sites in the clean stack, by up to 1.9 Å: in charge +5, +4 and +1, N286. The energies and levels of such a charge include that rearrangement. A cell of twice the area moves HSE06's energy of charge +5 by +0.24 eV, so the values aren't converged to better than that.", "HSE06": 2.7, "HISS": 2.01, "r²SCAN": 4.01}, {"member": "4.7 Å into the amorphous Al₂O₃ from interface 1, the Ga face, (0001), of Al₀.₂₅Ga₀.₇₅N under Al₂O₃ (at O207, which was bonded to three Al)", "note": "In HSE06 these atoms have left their sites in the clean stack, by up to 3.3 Å: in charge +5 and +4, Al178 and O217; in charge +3 and +2, O217; in charge +1, O217 and Al218. The energies and levels of such a charge include that rearrangement.", "HSE06": 3.06, "HISS": 2.44, "r²SCAN": 4.5}], "agreement": {"margin": 0.05, "all methods": {"on_each_member's_sign": {"agree": 4, "disagree": 0}, "on_each_pair's_order": {"agree": 5, "disagree": 0, "too_close_to_tell": 1}}, "HISS against HSE06": {"on_each_member's_sign": {"agree": 4, "disagree": 0}, "on_each_pair's_order": {"agree": 6, "disagree": 0}, "mean_difference": -0.67, "mean_absolute_difference_as_percent_of_the_mean_size": 23.3, "mean_absolute_difference_in_changes_between_members_as_percent_of_their_mean_size": 18.2}, "r²SCAN against HSE06": {"on_each_member's_sign": {"agree": 4, "disagree": 0}, "on_each_pair's_order": {"agree": 5, "disagree": 0, "too_close_to_tell": 1}, "mean_difference": 1.32, "mean_absolute_difference_as_percent_of_the_mean_size": 46.0, "mean_absolute_difference_in_changes_between_members_as_percent_of_their_mean_size": 23.2}}}, {"quantity": "the formation energy of charge +1, in eV, with atoms exchanged with their elements and the Fermi level at the valence edge of Al₀.₂₅Ga₀.₇₅N", "methods_and_checks": ["Plane-wave PAW DFT, with waves that fade out about a cutoff of 510 eV and end at 561, the one k-point (¼, ¼, ¼) and 0.01 eV of Gaussian smearing. The meta-GGA r²SCAN and the screened hybrid HSE06 each relaxed all the atoms, at a fixed lattice. Each cell is a periodic stack of 200 to 350 atoms or so, and a charge's images are corrected for in a model of layered dielectrics. Each charge has the lowest form that a search found near that site with the charge kept at the defect. Where a level lies outside the stack's gap, one of its charges is only metastable, and may lie several eV over a form that gives its carrier to the bands. A layer's band edges are calculated apart, in the same functional on a k-mesh, and lined up by the potential at its inner atoms. They are the bulk material's, and lack a thin layer's confinement, though a monolayer's are those of the lone sheet. A crystal's have r²SCAN's shift from spin–orbit coupling, which nothing else has, and a glass's lie in the tails of its bands. Against 10 measured levels of dangling bonds at Si and SiC under SiO₂, HSE06 was 0.58 eV off on average (28% of the gap). That failed our check, as it did no better between like cases than predicting no change. On Si its +1/0 levels were on average 0.31 eV too low (28%), and its 0/−1 levels 0.13 eV too high (12%). On SiC those of a C adatom over a second-layer C, which may not be the measured centre, were 2.01 eV too high (62%). On the hollow site, which was tried afterwards, its +1/0 level was 0.43 eV too low (13%), and its 0/−1 level 0.92 eV too high (28%). Against 46 measured levels of main-group defects in bulk crystals, placed in the middle of such stacks' channels, HSE06 gave a value for 43, and was 0.13 eV off on average (7% of the gap). That missed our marks, but beat predicting no change between like cases. Against 24 measured levels of transition metals placed likewise, HSE06 was 0.18 eV off on average (13% of the gap). That passed our check. Against 9 measured levels in insulators, which are less surely assigned, HSE06 gave a value for 7, and was 0.54 eV off on average (8% of the insulator's calculated gap), mostly too low. That missed our marks, but beat predicting no change between like cases. Against 36 measured valence offsets at insulators, HSE06 was 0.73 eV off on average (36% of their size), mostly too low. That missed our marks, but beat predicting no change between like cases. HSE06's isotropic hyperfine couplings were a median of 22% from 9 measured ones. That missed our marks, but beat predicting no change between like cases. On Al₂O₃ on Al₀.₂₅Ga₀.₇₅N(0001): The disorder of so small a cell leaves a built-in field of about 0.6 V/nm in the film, in HSE06, which shifts its levels with depth. The Al₂O₃ has partly ordered, following the crystal, with its O in five planes, so it is no true glass, though its band edges are taken as the glass's."], "members": [{"member": "0.7 Å into the amorphous Al₂O₃ from interface 1, the Ga face, (0001), of Al₀.₂₅Ga₀.₇₅N under Al₂O₃ (at O161, which was bonded to two Al and one Ga)", "note": "In HSE06 the search found a lower electronic state for charge +3, whose energy is given without a relaxation of its own. In r²SCAN the search found a lower electronic state for charge +3, whose energy is given without a relaxation of its own. In HSE06 these atoms have left their sites in the clean stack, by up to 1.6 Å: in charge +5 and +4, O185. The energies and levels of such a charge include that rearrangement. In HSE06's charge +5 and +4 the stack has rebonded well beyond the defect, and an atom over 5 Å away has moved by over 1 Å. Its energy and levels include that rearrangement. A cell of twice the area moves HSE06's energy of charge +5 by -0.34 eV and +4 by -0.37 eV, so the values aren't converged to better than that. In a cell of twice the area, charge +5 and +4 relaxed to other bonds, which is part of its change there. In HSE06's charge +5 and +4 three anions have bonded to each other as N–N–O, with the added N between the nitride's own N132 and O232. So those energies and levels include oxidising an N of the nitride, and neither is nitrite.", "HSE06": 3.79, "HISS": 3.63, "r²SCAN": 4.47}, {"member": "1.0 Å into the amorphous Al₂O₃ from interface 1, the Ga face, (0001), of Al₀.₂₅Ga₀.₇₅N under Al₂O₃ (at O164, which was bonded to two Al and one Ga)", "note": "In HSE06 these atoms have left their sites in the clean stack, by up to 2.9 Å: in charge +5, +4, +3 and +2, O234. The energies and levels of such a charge include that rearrangement. A cell of twice the area moves HSE06's energy of charge +5 by +0.63 eV, +4 by +0.60 eV, +3 by +0.27 eV and +2 by +0.22 eV, so the values aren't converged to better than that.", "HSE06": 3.89, "HISS": 3.66, "r²SCAN": 4.64}, {"member": "2.8 Å into the amorphous Al₂O₃ from interface 1, the Ga face, (0001), of Al₀.₂₅Ga₀.₇₅N under Al₂O₃ (at O234, which was bonded to four Al)", "note": "In HSE06 these atoms have left their sites in the clean stack, by up to 1.9 Å: in charge +5, +4 and +1, N286. The energies and levels of such a charge include that rearrangement. A cell of twice the area moves HSE06's energy of charge +5 by +0.24 eV, so the values aren't converged to better than that.", "HSE06": 3.39, "HISS": 3.19, "r²SCAN": 4.2}, {"member": "4.7 Å into the amorphous Al₂O₃ from interface 1, the Ga face, (0001), of Al₀.₂₅Ga₀.₇₅N under Al₂O₃ (at O207, which was bonded to three Al)", "note": "In HSE06 these atoms have left their sites in the clean stack, by up to 3.3 Å: in charge +5 and +4, Al178 and O217; in charge +3 and +2, O217; in charge +1, O217 and Al218. The energies and levels of such a charge include that rearrangement.", "HSE06": 4.5, "HISS": 4.42, "r²SCAN": 5.31}], "agreement": {"margin": 0.05, "all methods": {"on_each_member's_sign": {"agree": 4, "disagree": 0}, "on_each_pair's_order": {"agree": 5, "disagree": 0, "too_close_to_tell": 1}}, "HISS against HSE06": {"on_each_member's_sign": {"agree": 4, "disagree": 0}, "on_each_pair's_order": {"agree": 5, "disagree": 0, "too_close_to_tell": 1}, "mean_difference": -0.168, "mean_absolute_difference_as_percent_of_the_mean_size": 4.3, "mean_absolute_difference_in_changes_between_members_as_percent_of_their_mean_size": 14.3}, "r²SCAN against HSE06": {"on_each_member's_sign": {"agree": 4, "disagree": 0}, "on_each_pair's_order": {"agree": 6, "disagree": 0}, "mean_difference": 0.762, "mean_absolute_difference_as_percent_of_the_mean_size": 19.6, "mean_absolute_difference_in_changes_between_members_as_percent_of_their_mean_size": 13.1}}}, {"quantity": "the formation energy of charge 0, in eV, with atoms exchanged with their elements", "methods_and_checks": ["Plane-wave PAW DFT, with waves that fade out about a cutoff of 510 eV and end at 561, the one k-point (¼, ¼, ¼) and 0.01 eV of Gaussian smearing. The meta-GGA r²SCAN and the screened hybrid HSE06 each relaxed all the atoms, at a fixed lattice. Each cell is a periodic stack of 200 to 350 atoms or so, and a charge's images are corrected for in a model of layered dielectrics. Each charge has the lowest form that a search found near that site with the charge kept at the defect. Where a level lies outside the stack's gap, one of its charges is only metastable, and may lie several eV over a form that gives its carrier to the bands. A layer's band edges are calculated apart, in the same functional on a k-mesh, and lined up by the potential at its inner atoms. They are the bulk material's, and lack a thin layer's confinement, though a monolayer's are those of the lone sheet. A crystal's have r²SCAN's shift from spin–orbit coupling, which nothing else has, and a glass's lie in the tails of its bands. Against 10 measured levels of dangling bonds at Si and SiC under SiO₂, HSE06 was 0.58 eV off on average (28% of the gap). That failed our check, as it did no better between like cases than predicting no change. On Si its +1/0 levels were on average 0.31 eV too low (28%), and its 0/−1 levels 0.13 eV too high (12%). On SiC those of a C adatom over a second-layer C, which may not be the measured centre, were 2.01 eV too high (62%). On the hollow site, which was tried afterwards, its +1/0 level was 0.43 eV too low (13%), and its 0/−1 level 0.92 eV too high (28%). Against 46 measured levels of main-group defects in bulk crystals, placed in the middle of such stacks' channels, HSE06 gave a value for 43, and was 0.13 eV off on average (7% of the gap). That missed our marks, but beat predicting no change between like cases. Against 24 measured levels of transition metals placed likewise, HSE06 was 0.18 eV off on average (13% of the gap). That passed our check. Against 9 measured levels in insulators, which are less surely assigned, HSE06 gave a value for 7, and was 0.54 eV off on average (8% of the insulator's calculated gap), mostly too low. That missed our marks, but beat predicting no change between like cases. Against 36 measured valence offsets at insulators, HSE06 was 0.73 eV off on average (36% of their size), mostly too low. That missed our marks, but beat predicting no change between like cases. HSE06's isotropic hyperfine couplings were a median of 22% from 9 measured ones. That missed our marks, but beat predicting no change between like cases. On Al₂O₃ on Al₀.₂₅Ga₀.₇₅N(0001): The disorder of so small a cell leaves a built-in field of about 0.6 V/nm in the film, in HSE06, which shifts its levels with depth. The Al₂O₃ has partly ordered, following the crystal, with its O in five planes, so it is no true glass, though its band edges are taken as the glass's."], "members": [{"member": "0.7 Å into the amorphous Al₂O₃ from interface 1, the Ga face, (0001), of Al₀.₂₅Ga₀.₇₅N under Al₂O₃ (at O161, which was bonded to two Al and one Ga)", "note": "In HSE06 the search found a lower electronic state for charge +3, whose energy is given without a relaxation of its own. In r²SCAN the search found a lower electronic state for charge +3, whose energy is given without a relaxation of its own. In HSE06 these atoms have left their sites in the clean stack, by up to 1.6 Å: in charge +5 and +4, O185. The energies and levels of such a charge include that rearrangement. In HSE06's charge +5 and +4 the stack has rebonded well beyond the defect, and an atom over 5 Å away has moved by over 1 Å. Its energy and levels include that rearrangement. A cell of twice the area moves HSE06's energy of charge +5 by -0.34 eV and +4 by -0.37 eV, so the values aren't converged to better than that. In a cell of twice the area, charge +5 and +4 relaxed to other bonds, which is part of its change there. In HSE06's charge +5 and +4 three anions have bonded to each other as N–N–O, with the added N between the nitride's own N132 and O232. So those energies and levels include oxidising an N of the nitride, and neither is nitrite.", "HSE06": 5.1, "HISS": 5.2, "r²SCAN": 5.05}, {"member": "1.0 Å into the amorphous Al₂O₃ from interface 1, the Ga face, (0001), of Al₀.₂₅Ga₀.₇₅N under Al₂O₃ (at O164, which was bonded to two Al and one Ga)", "note": "In HSE06 these atoms have left their sites in the clean stack, by up to 2.9 Å: in charge +5, +4, +3 and +2, O234. The energies and levels of such a charge include that rearrangement. A cell of twice the area moves HSE06's energy of charge +5 by +0.63 eV, +4 by +0.60 eV, +3 by +0.27 eV and +2 by +0.22 eV, so the values aren't converged to better than that.", "HSE06": 4.72, "HISS": 4.79, "r²SCAN": 4.67}, {"member": "2.8 Å into the amorphous Al₂O₃ from interface 1, the Ga face, (0001), of Al₀.₂₅Ga₀.₇₅N under Al₂O₃ (at O234, which was bonded to four Al)", "note": "In HSE06 these atoms have left their sites in the clean stack, by up to 1.9 Å: in charge +5, +4 and +1, N286. The energies and levels of such a charge include that rearrangement. A cell of twice the area moves HSE06's energy of charge +5 by +0.24 eV, so the values aren't converged to better than that.", "HSE06": 5.67, "HISS": 5.78, "r²SCAN": 5.62}, {"member": "4.7 Å into the amorphous Al₂O₃ from interface 1, the Ga face, (0001), of Al₀.₂₅Ga₀.₇₅N under Al₂O₃ (at O207, which was bonded to three Al)", "note": "In HSE06 these atoms have left their sites in the clean stack, by up to 3.3 Å: in charge +5 and +4, Al178 and O217; in charge +3 and +2, O217; in charge +1, O217 and Al218. The energies and levels of such a charge include that rearrangement.", "HSE06": 5.23, "HISS": 5.31, "r²SCAN": 5.18}], "agreement": {"margin": 0.05, "all methods": {"on_each_member's_sign": {"agree": 4, "disagree": 0}, "on_each_pair's_order": {"agree": 6, "disagree": 0}}, "HISS against HSE06": {"on_each_member's_sign": {"agree": 4, "disagree": 0}, "on_each_pair's_order": {"agree": 6, "disagree": 0}, "mean_difference": 0.09, "mean_absolute_difference_as_percent_of_the_mean_size": 1.7, "mean_absolute_difference_in_changes_between_members_as_percent_of_their_mean_size": 4.7}, "r²SCAN against HSE06": {"on_each_member's_sign": {"agree": 4, "disagree": 0}, "on_each_pair's_order": {"agree": 6, "disagree": 0}, "mean_difference": -0.05, "mean_absolute_difference_as_percent_of_the_mean_size": 1.0, "mean_absolute_difference_in_changes_between_members_as_percent_of_their_mean_size": 0.0}}}, {"quantity": "the formation energy of charge −1, in eV, with atoms exchanged with their elements and the Fermi level at the valence edge of Al₀.₂₅Ga₀.₇₅N", "methods_and_checks": ["Plane-wave PAW DFT, with waves that fade out about a cutoff of 510 eV and end at 561, the one k-point (¼, ¼, ¼) and 0.01 eV of Gaussian smearing. The meta-GGA r²SCAN and the screened hybrid HSE06 each relaxed all the atoms, at a fixed lattice. Each cell is a periodic stack of 200 to 350 atoms or so, and a charge's images are corrected for in a model of layered dielectrics. Each charge has the lowest form that a search found near that site with the charge kept at the defect. Where a level lies outside the stack's gap, one of its charges is only metastable, and may lie several eV over a form that gives its carrier to the bands. A layer's band edges are calculated apart, in the same functional on a k-mesh, and lined up by the potential at its inner atoms. They are the bulk material's, and lack a thin layer's confinement, though a monolayer's are those of the lone sheet. A crystal's have r²SCAN's shift from spin–orbit coupling, which nothing else has, and a glass's lie in the tails of its bands. Against 10 measured levels of dangling bonds at Si and SiC under SiO₂, HSE06 was 0.58 eV off on average (28% of the gap). That failed our check, as it did no better between like cases than predicting no change. On Si its +1/0 levels were on average 0.31 eV too low (28%), and its 0/−1 levels 0.13 eV too high (12%). On SiC those of a C adatom over a second-layer C, which may not be the measured centre, were 2.01 eV too high (62%). On the hollow site, which was tried afterwards, its +1/0 level was 0.43 eV too low (13%), and its 0/−1 level 0.92 eV too high (28%). Against 46 measured levels of main-group defects in bulk crystals, placed in the middle of such stacks' channels, HSE06 gave a value for 43, and was 0.13 eV off on average (7% of the gap). That missed our marks, but beat predicting no change between like cases. Against 24 measured levels of transition metals placed likewise, HSE06 was 0.18 eV off on average (13% of the gap). That passed our check. Against 9 measured levels in insulators, which are less surely assigned, HSE06 gave a value for 7, and was 0.54 eV off on average (8% of the insulator's calculated gap), mostly too low. That missed our marks, but beat predicting no change between like cases. Against 36 measured valence offsets at insulators, HSE06 was 0.73 eV off on average (36% of their size), mostly too low. That missed our marks, but beat predicting no change between like cases. HSE06's isotropic hyperfine couplings were a median of 22% from 9 measured ones. That missed our marks, but beat predicting no change between like cases. On Al₂O₃ on Al₀.₂₅Ga₀.₇₅N(0001): The disorder of so small a cell leaves a built-in field of about 0.6 V/nm in the film, in HSE06, which shifts its levels with depth. The Al₂O₃ has partly ordered, following the crystal, with its O in five planes, so it is no true glass, though its band edges are taken as the glass's."], "members": [{"member": "0.7 Å into the amorphous Al₂O₃ from interface 1, the Ga face, (0001), of Al₀.₂₅Ga₀.₇₅N under Al₂O₃ (at O161, which was bonded to two Al and one Ga)", "note": "In HSE06 the search found a lower electronic state for charge +3, whose energy is given without a relaxation of its own. In r²SCAN the search found a lower electronic state for charge +3, whose energy is given without a relaxation of its own. In HSE06 these atoms have left their sites in the clean stack, by up to 1.6 Å: in charge +5 and +4, O185. The energies and levels of such a charge include that rearrangement. In HSE06's charge +5 and +4 the stack has rebonded well beyond the defect, and an atom over 5 Å away has moved by over 1 Å. Its energy and levels include that rearrangement. A cell of twice the area moves HSE06's energy of charge +5 by -0.34 eV and +4 by -0.37 eV, so the values aren't converged to better than that. In a cell of twice the area, charge +5 and +4 relaxed to other bonds, which is part of its change there. In HSE06's charge +5 and +4 three anions have bonded to each other as N–N–O, with the added N between the nitride's own N132 and O232. So those energies and levels include oxidising an N of the nitride, and neither is nitrite.", "HSE06": 7.56, "HISS": 8.21, "r²SCAN": 6.97}, {"member": "1.0 Å into the amorphous Al₂O₃ from interface 1, the Ga face, (0001), of Al₀.₂₅Ga₀.₇₅N under Al₂O₃ (at O164, which was bonded to two Al and one Ga)", "note": "In HSE06 these atoms have left their sites in the clean stack, by up to 2.9 Å: in charge +5, +4, +3 and +2, O234. The energies and levels of such a charge include that rearrangement. A cell of twice the area moves HSE06's energy of charge +5 by +0.63 eV, +4 by +0.60 eV, +3 by +0.27 eV and +2 by +0.22 eV, so the values aren't converged to better than that.", "HSE06": 7.17, "HISS": 7.8, "r²SCAN": 6.56}, {"member": "2.8 Å into the amorphous Al₂O₃ from interface 1, the Ga face, (0001), of Al₀.₂₅Ga₀.₇₅N under Al₂O₃ (at O234, which was bonded to four Al)", "note": "In HSE06 these atoms have left their sites in the clean stack, by up to 1.9 Å: in charge +5, +4 and +1, N286. The energies and levels of such a charge include that rearrangement. A cell of twice the area moves HSE06's energy of charge +5 by +0.24 eV, so the values aren't converged to better than that.", "HSE06": 6.55, "HISS": 7.18, "r²SCAN": 5.98}, {"member": "4.7 Å into the amorphous Al₂O₃ from interface 1, the Ga face, (0001), of Al₀.₂₅Ga₀.₇₅N under Al₂O₃ (at O207, which was bonded to three Al)", "note": "In HSE06 these atoms have left their sites in the clean stack, by up to 3.3 Å: in charge +5 and +4, Al178 and O217; in charge +3 and +2, O217; in charge +1, O217 and Al218. The energies and levels of such a charge include that rearrangement.", "HSE06": 6.56, "HISS": 7.24, "r²SCAN": 6.01}], "agreement": {"margin": 0.05, "all methods": {"on_each_member's_sign": {"agree": 4, "disagree": 0}, "on_each_pair's_order": {"agree": 5, "disagree": 0, "too_close_to_tell": 1}}, "HISS against HSE06": {"on_each_member's_sign": {"agree": 4, "disagree": 0}, "on_each_pair's_order": {"agree": 5, "disagree": 0, "too_close_to_tell": 1}, "mean_difference": 0.648, "mean_absolute_difference_as_percent_of_the_mean_size": 9.3, "mean_absolute_difference_in_changes_between_members_as_percent_of_their_mean_size": 4.7}, "r²SCAN against HSE06": {"on_each_member's_sign": {"agree": 4, "disagree": 0}, "on_each_pair's_order": {"agree": 5, "disagree": 0, "too_close_to_tell": 1}, "mean_difference": -0.58, "mean_absolute_difference_as_percent_of_the_mean_size": 8.3, "mean_absolute_difference_in_changes_between_members_as_percent_of_their_mean_size": 5.5}}}, {"quantity": "the level +2/0, in eV over the valence edge of Al₀.₂₅Ga₀.₇₅N", "methods_and_checks": ["Plane-wave PAW DFT, with waves that fade out about a cutoff of 510 eV and end at 561, the one k-point (¼, ¼, ¼) and 0.01 eV of Gaussian smearing. The meta-GGA r²SCAN and the screened hybrid HSE06 each relaxed all the atoms, at a fixed lattice. Each cell is a periodic stack of 200 to 350 atoms or so, and a charge's images are corrected for in a model of layered dielectrics. Each charge has the lowest form that a search found near that site with the charge kept at the defect. Where a level lies outside the stack's gap, one of its charges is only metastable, and may lie several eV over a form that gives its carrier to the bands. A layer's band edges are calculated apart, in the same functional on a k-mesh, and lined up by the potential at its inner atoms. They are the bulk material's, and lack a thin layer's confinement, though a monolayer's are those of the lone sheet. A crystal's have r²SCAN's shift from spin–orbit coupling, which nothing else has, and a glass's lie in the tails of its bands. Against 10 measured levels of dangling bonds at Si and SiC under SiO₂, HSE06 was 0.58 eV off on average (28% of the gap). That failed our check, as it did no better between like cases than predicting no change. On Si its +1/0 levels were on average 0.31 eV too low (28%), and its 0/−1 levels 0.13 eV too high (12%). On SiC those of a C adatom over a second-layer C, which may not be the measured centre, were 2.01 eV too high (62%). On the hollow site, which was tried afterwards, its +1/0 level was 0.43 eV too low (13%), and its 0/−1 level 0.92 eV too high (28%). Against 46 measured levels of main-group defects in bulk crystals, placed in the middle of such stacks' channels, HSE06 gave a value for 43, and was 0.13 eV off on average (7% of the gap). That missed our marks, but beat predicting no change between like cases. Against 24 measured levels of transition metals placed likewise, HSE06 was 0.18 eV off on average (13% of the gap). That passed our check. Against 9 measured levels in insulators, which are less surely assigned, HSE06 gave a value for 7, and was 0.54 eV off on average (8% of the insulator's calculated gap), mostly too low. That missed our marks, but beat predicting no change between like cases. Against 36 measured valence offsets at insulators, HSE06 was 0.73 eV off on average (36% of their size), mostly too low. That missed our marks, but beat predicting no change between like cases. HSE06's isotropic hyperfine couplings were a median of 22% from 9 measured ones. That missed our marks, but beat predicting no change between like cases. On Al₂O₃ on Al₀.₂₅Ga₀.₇₅N(0001): The disorder of so small a cell leaves a built-in field of about 0.6 V/nm in the film, in HSE06, which shifts its levels with depth. The Al₂O₃ has partly ordered, following the crystal, with its O in five planes, so it is no true glass, though its band edges are taken as the glass's."], "members": [{"member": "1.0 Å into the amorphous Al₂O₃ from interface 1, the Ga face, (0001), of Al₀.₂₅Ga₀.₇₅N under Al₂O₃ (at O164, which was bonded to two Al and one Ga)", "note": "In HSE06 these atoms have left their sites in the clean stack, by up to 2.9 Å: in charge +5, +4, +3 and +2, O234. The energies and levels of such a charge include that rearrangement. A cell of twice the area moves HSE06's energy of charge +5 by +0.63 eV, +4 by +0.60 eV, +3 by +0.27 eV and +2 by +0.22 eV, so the values aren't converged to better than that.", "HSE06": 1.14, "HISS": 1.55, "TASK": 0.35, "r²SCAN": 0.46}, {"member": "4.7 Å into the amorphous Al₂O₃ from interface 1, the Ga face, (0001), of Al₀.₂₅Ga₀.₇₅N under Al₂O₃ (at O207, which was bonded to three Al)", "note": "In HSE06 these atoms have left their sites in the clean stack, by up to 3.3 Å: in charge +5 and +4, Al178 and O217; in charge +3 and +2, O217; in charge +1, O217 and Al218. The energies and levels of such a charge include that rearrangement.", "HSE06": 1.08, "HISS": 1.44, "TASK": 0.25, "r²SCAN": 0.34}], "agreement": {"margin": 0.05, "HISS against HSE06": {"on_each_member's_sign": {"agree": 2, "disagree": 0}, "on_each_pair's_order": {"agree": 1, "disagree": 0}, "mean_difference": 0.385, "mean_absolute_difference_as_percent_of_the_mean_size": 34.7, "mean_absolute_difference_in_changes_between_members_as_percent_of_their_mean_size": 83.3}, "TASK against HSE06": {"on_each_member's_sign": {"agree": 2, "disagree": 0}, "on_each_pair's_order": {"agree": 1, "disagree": 0}, "mean_difference": -0.81, "mean_absolute_difference_as_percent_of_the_mean_size": 73.0, "mean_absolute_difference_in_changes_between_members_as_percent_of_their_mean_size": 66.7}, "r²SCAN against HSE06": {"on_each_member's_sign": {"agree": 2, "disagree": 0}, "on_each_pair's_order": {"agree": 1, "disagree": 0}, "mean_difference": -0.71, "mean_absolute_difference_as_percent_of_the_mean_size": 64.0, "mean_absolute_difference_in_changes_between_members_as_percent_of_their_mean_size": 100.0}}}]}